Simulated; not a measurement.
{"step": "PF3* → PF2* + F*", "face": "Pt(111)", "about": "Part of a network of reactions for the thermal atomic layer deposition of Pt on itself. The slab was cut from the crystal at rev-vdW-DF2's lattice (a = 3.954 Å), and is 6.8 Å thick, with its lowest 50% of atoms held. In rev-vdW-DF2's tests of this slab with Cl, CO and an adatom, a finer k-mesh than the energies' moved an energy of adsorption by up to 0.02 eV (1.5%), a wider cell (where the site was the same) by 0.03 eV (1.7%), and more held layers by 0.04 eV (2.7%), where the percentages are of those energies' mean size.", "method": "Plane-wave PAW DFT in our DFT code. rev-vdW-DF2 made the structures and vibrations, from starts that learned potentials proposed, and r²SCAN+rVV10, optB88-vdW and RPBE are single points on those structures. optB88-vdW is close kin to rev-vdW-DF2, so their agreement shows little, and RPBE has no dispersion, so it binds large fragments too weakly. A star marks what is adsorbed. Each fragment is alone in its cell on a clean face, where a film that grows is crowded and rough. Energies are electronic, with no zero-point energy unless they say so. The slab is Pt76, with its lowest 38 atoms held, in a cell of 1.29 nm² by 22.5 Å, with a dipole correction. Its k-mesh is 2×2 shifted for structures and 3×3 shifted for energies, which are extrapolated from a Gaussian smearing of 0.2 eV. Each energy had a search for lower electronic states. rev-vdW-DF2's also tested for a magnet, and the other methods have spin only where it found one. Wavenumbers are with the slab held still, so by the reduced mass the stretch of a bond to one of its atoms is too low, by up to about half where that atom is much the lighter. Reactants and products are each at their lowest found, and apart, from runs that aren't among those timed here. Free molecules and solids were relaxed in rev-vdW-DF2 too, in cells and meshes of their own, and each method has one cutoff for them and the slab. Atoms count as bonded within 1.22 times the sum of their covalent radii plus 0.1 Å, and hollows of different stacking aren't told apart.", "search": "The learned potential PET-MAD began 18 scans and 40 guesses with the bonds half made, and refined the lowest, which it also tried at 24 other places. Another learned potential climbed from 32 copies of the lowest tops. DFT tried 4 of the lowest paths, and a lower one may exist. Moves between sites and conformers are taken to be faster than the step. One calculator jumped between all these structures, which is the likely cause of any warning on its trajectory's energy.", "known_errors": ["Against 15 barriers of small molecules on Ru, Rh, Ir and NiAl, derived from measurements (three are those of functionals that match molecular beams, one of them RPBE), the mean absolute error was 0.41 eV (46% of the mean size) in rev-vdW-DF2, 0.50 (55%) in r²SCAN+rVV10, 0.35 (39%) in optB88-vdW and 0.16 (18%) in RPBE. On average rev-vdW-DF2 put the 7 from the gas 0.56 eV (77%) too low, the 5 splittings on the surface 0.29 eV (31%) too low and the 3 recombinations 0.28 eV (22%) too high. In rev-vdW-DF2, 29 differences between them of over 0.2 eV (0.87 on average) were 58% off, and 86% had the right sign. So rev-vdW-DF2 missed our pass mark (0.2 eV and 25%, with differences under 50% off and 85% right in sign). RPBE met it. Trends between faces are barely tested. No measured case had a halogen, a precursor or a large ligand, or was on Mo or a silicide.", "A random 162 steps were searched again on PET-MAD alone, about three times as hard and from another seed. In rev-vdW-DF2 its top was over 0.1 eV lower (about 14% of a typical barrier) in 24, and that much higher in 11. Only 10 of the lower ones were converged saddles that lead to the products, and those were at most 0.5 eV lower.", "As a test of the program alone, VASP made r²SCAN+rVV10 single points on the same structures for 1099 steps of smaller fragments without spin. Its barriers differed from our DFT code's by a mean 0.004 eV (0.6% of their mean size), and by at most 0.03."], "outcome": "The top is a saddle that was converged on DFT's forces, with a negative curvature along its mode. DFT relaxations from its two sides gave the structures before and after it. Those could stop at 0.05 eV/Å, so either may be a shelf and no true minimum.", "top_above_the_reactants_eV": {"rev-vdW-DF2": 1.34, "r²SCAN+rVV10": 1.4, "optB88-vdW": 1.37, "RPBE": 1.49, "range": "0.15 eV, 11% of their mean size (0.06 eV without RPBE)"}, "top_above_the_free_molecule_eV": {"rev-vdW-DF2": -0.4, "r²SCAN+rVV10": -0.88, "optB88-vdW": -0.34, "RPBE": 0.42, "range": "1.30 eV, 255% of their mean size (0.54 eV without RPBE)", "signs": "differ, but only by RPBE's"}, "reaction_energy_eV": {"rev-vdW-DF2": 0.99, "r²SCAN+rVV10": 0.95, "optB88-vdW": 1.03, "RPBE": 1.07, "range": "0.12 eV, 12% of their mean size (0.08 eV without RPBE)", "signs": "agree"}, "rates": {"about": "By transition-state theory, at kT/h over the highest in free energy of the top and the two sides, with no tunnelling, diffusion or count of equivalent paths. Where two fragments meet, a constant is per site, and is to be multiplied by both coverages. The adsorbate's atoms vibrate harmonically on a rigid slab, with imaginary modes and those under 50 cm⁻¹ raised to that, which understates the entropy of what is loosely bound.", "°C": [200, 300, 400], "forward": {"rev-vdW-DF2_zero_point_change_to_the_top_eV": -0.06, "rev-vdW-DF2_prefactor_over_the_top_at_300_°C_per_s": "2.8e+12", "log10_rate_constant_per_s": {"rev-vdW-DF2": [-1.3, 1.2, 2.9], "r²SCAN+rVV10": [-1.9, 0.7, 2.5], "optB88-vdW": [-1.6, 0.9, 2.7], "RPBE": [-2.8, -0.1, 1.8], "range": [1.5, 1.3, 1.1], "range_without_RPBE": [0.6, 0.5, 0.4]}}, "backward": {"rev-vdW-DF2_zero_point_change_to_the_top_eV": -0.02, "rev-vdW-DF2_prefactor_over_the_top_at_300_°C_per_s": "2.3e+12", "log10_rate_constant_per_s": {"rev-vdW-DF2": [8.8, 9.5, 9.9], "r²SCAN+rVV10": [7.8, 8.6, 9.2], "optB88-vdW": [8.9, 9.6, 10.0], "RPBE": [8.0, 8.8, 9.4], "range": [1.1, 1.0, 0.8], "range_without_RPBE": [1.1, 1.0, 0.8]}}, "from_the_gas": {"about": "Of an ideal gas that is trapped at every collision, and then either leaves or takes this step, on 15 sites a nm².", "collisions_per_site_and_s_at_10_Pa": [8600.0, 7800.0, 7200.0], "log10_chance_per_collision": {"rev-vdW-DF2": [-0.5, -1.0, -1.3], "r²SCAN+rVV10": [0.0, 0.0, 0.0], "optB88-vdW": [-1.0, -1.4, -1.7], "RPBE": [-9.0, -8.1, -7.4], "range": [9.0, 8.1, 7.4], "range_without_RPBE": [1.0, 1.4, 1.7]}}}, "in_rev-vdW-DF2": {"apart": {"PF3*": "P to 1 Pt", "F*": "F to 1 Pt", "PF2*": "P to 2 Pt"}, "along_the_path": {"before": {"eV_against_the_top_on_the_structures_mesh": -1.12, "parting_P2–F4_Å": 1.6, "bonded": "P to 3 Pt"}, "top": {"eV_against_the_top_on_the_structures_mesh": 0.0, "parting_P2–F4_Å": 2.4, "bonded": "P to 3 Pt; F to 1 Pt"}, "after": {"eV_against_the_top_on_the_structures_mesh": -0.37, "parting_P2–F4_Å": 3.81, "bonded": "P to 2 Pt; F to 1 Pt"}}, "at_the_top": {"bonds_to_the_slab_Å": {"P2–Pt(s)": [2.3, 2.35, 2.35], "F4–Pt(s)": [2.1]}, "own_bonds_Å": {"F1–P2": 1.59, "P2–F3": 1.59}, "bader_charge_e": -0.16, "bader_charges_e": {"F1": -0.77, "P2": 1.96, "F3": -0.77, "F4": -0.59}, "work_function_eV": {"clean": 5.95, "with_it": 6.28}, "d_band_centre_of_the_bonded_atoms_when_clean_eV": -2.18, "largest_move_of_a_slab_atom_Å": 0.24, "wavenumbers_cm-1": "143i 71 116 123 140 175 232 253 367 445 764 800", "structure_Å": "F1 0.00 0.00 2.82; P2 -0.97 -0.62 1.72; F3 -1.84 -1.35 2.83; F4 -2.39 1.29 2.04; Pt(s) 0.08 -2.04 0.24; Pt(s) -2.53 -0.94 -0.01; Pt(s) -0.21 0.78 -0.01; Pt(s) -2.86 1.92 0.09"}}, "notes": ["No barrier was sought between the gas and its adsorbed state."], "run_times": ["a search for a fragment's poses with the learned potential PET-MAD (80 atoms): 526 s on 16 vCPUs (AMD EPYC).", "a search for a step's saddles with the learned potential PET-MAD (80 atoms): 554 s on 16 vCPUs (AMD EPYC).", "rev-vdW-DF2 search for a saddle and its ends in our DFT code, with the learned potential PET-MAD choosing the steps, 2 runs (80 atoms): 907 to 3,465 s each on 16 vCPUs (AMD EPYC, Intel Xeon).", "rev-vdW-DF2 relaxation of a slab in our DFT code (76 atoms): 85 s on 16 vCPUs (Intel Xeon).", "rev-vdW-DF2 single point on a slab in our DFT code, with a search for lower electronic states, 3 runs (76 to 80 atoms): 46 to 1,317 s each on 16 vCPUs (AMD EPYC, Intel Xeon).", "r²SCAN+rVV10 single point on a slab in our DFT code, with a search for lower electronic states, 2 runs (76 to 80 atoms): 208 to 262 s each on 16 vCPUs (AMD EPYC, Intel Xeon).", "optB88-vdW single point on a slab in our DFT code, with a search for lower electronic states, 2 runs (76 to 80 atoms): 71 to 135 s each on 16 vCPUs (AMD EPYC, Intel Xeon).", "RPBE single point on a slab in our DFT code, with a search for lower electronic states, 2 runs (76 to 80 atoms): 47 to 78 s each on 16 vCPUs (AMD EPYC).", "searches for saddles and their ends with a learned potential, and not DFT (80 atoms): 14 s on one shared H100.", "rev-vdW-DF2 force constants of an adsorbate by finite differences in our DFT code (80 atoms): 546 s on 16 vCPUs (AMD EPYC)."]}